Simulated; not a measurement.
{"formula": "ZrCl2", "space_group": "R3m", "property": "lattice thermal conductivity", "of": {"temperature_K": 600}, "method": {"name": "the phonons' Boltzmann equation with three-phonon, four-phonon and isotope scattering, and wave-like tunnelling between branches, on forces from r²SCAN+rVV10", "program": "The DFT code, phono3py 4.13 and FourPhonon 1.3, with our own scripts for the force constants", "known_error": "In our test of r²SCAN+rVV10 near 300 K on 14 crystals of layers or chains, and none of molecules, it was typically a factor of 1.4 from the measured value, and mostly too high."}, "notes": ["The conductivity is a mean over directions, for the perfect lattice as it is at 0 K, whether or not that survives to this temperature.", "The force constants were fitted to the forces in 128 randomly displaced supercells, with Born charges found by perturbation theory with r²SCAN.", "Across weak bonds the value is the least sure: in three layered crystals, other random supercells moved it by 11 to 24%, and the ratio of the best direction to the worst by up to 37%.", "The strongest bonds set the cubic forces' share, which says little of a loosely held atom.", "The carriers' medians are weighted by the heat that each mode carries, and that of the free path needn't be the product of the other two. These medians follow whichever modes still carry the heat, so more scattering can raise them.", "The carriers' speed along a direction is only its part that way, and the figures that name no direction are of the mean.", "Branches are counted from the lowest at each wavevector.", "The phonons' mesh has 4,761 wavevectors, and a listed mode's share of the heat is that of all its equivalent wavevectors together. The modes nearest Γ also stand for the longer waves that the mesh misses, so their shares, and those of the lowest frequencies, depend on the mesh.", "The grains' walls are taken to scatter every phonon. The values by axis within one grain include tunnelling.", "An element's sites are numbered in the order in which the structure lists them.", "Wavevectors q are in the reciprocal axes of the conventional cell."], "caution": "The crystal's structure or ground state is in some doubt; see the notes after the results.", "structure": {"cell": {"a": 3.389, "c": 19.378}, "sites": [["Zr", "3a", 0, 0, 0], ["Cl", "3a", 0, 0, 0.245], ["Cl", "3a", 0, 0, 0.4217]], "relaxed_in": "r²SCAN+rVV10", "starting_structure": "a measured one from the Crystallography Open Database"}, "values": {"conductivity_W_per_m_K": 12, "conductivity_by_axis_W_per_m_K": {"a": 18, "b": 18, "c": 0.92}, "isotopically_pure_conductivity_W_per_m_K": 13, "conductivity_in_100_nm_grains_W_per_m_K": 8.5, "conductivity_by_axis_within_one_100_nm_grain_W_per_m_K": {"a": 12, "b": 12, "c": 0.57}, "frequency_below_which_heat_is_carried_in_100_nm_grains_cm-1": {"50%": 101, "90%": 154}, "percent_of_heat_by_the_lowest_three_branches_in_100_nm_grains": 94, "lattice_thermal_diffusivity_mm2_per_s": 6.4, "isochoric_heat_capacity_MJ_per_m3_K": 1.89, "heat_carriers": {"median_free_path_nm": 30, "median_speed_km_per_s": 3.2, "median_lifetime_ps": 8.2, "percent_of_heat_capacity_that_carries_half_the_heat": 4.6}, "heat_carriers_along_the_best_direction": {"median_speed_km_per_s": 2.8, "median_lifetime_ps": 8.2, "percent_of_heat_capacity_that_carries_half_the_heat": 3.0}, "heat_carriers_along_the_worst_direction": {"median_speed_km_per_s": 1.6, "median_lifetime_ps": 23, "percent_of_heat_capacity_that_carries_half_the_heat": 0.12}, "frequency_below_which_heat_is_carried_cm-1": {"50%": 93, "90%": 147}, "percent_of_heat_by_frequency_cm-1": {"0 to 20": 3, "20 to 40": 14, "40 to 60": 12, "60 to 80": 13, "80 to 100": 15, "100 to 120": 16, "120 to 140": 14, "140 to 160": 7, "160 to 180": 2, "over 180": 4}, "percent_of_heat_by_branch": {"1": 32, "2": 31, "3": 33, "4": 1, "5": 1, "6": 1, "7 to 9": 1}, "modes_that_carry_the_most_heat": [{"branch": 3, "at": "q = (1/23, 0, 0)", "equivalent_wavevectors": 6, "frequency_cm-1": 29, "speed_km_per_s": 5.8, "lifetime_ps": 59, "percent_of_heat": 2.4}, {"branch": 3, "at": "q = (0, 1/23, 1/3)", "equivalent_wavevectors": 6, "frequency_cm-1": 30, "speed_km_per_s": 5.4, "lifetime_ps": 56, "percent_of_heat": 2.1}, {"branch": 3, "at": "q = (1/23, 0, 1/3)", "equivalent_wavevectors": 6, "frequency_cm-1": 31, "speed_km_per_s": 5.5, "lifetime_ps": 39, "percent_of_heat": 1.5}, {"branch": 3, "at": "q = (1/23, 1/23, 1/3)", "equivalent_wavevectors": 12, "frequency_cm-1": 50, "speed_km_per_s": 5.5, "lifetime_ps": 19, "percent_of_heat": 1.1}, {"branch": 2, "at": "q = (1/23, 0, 0)", "equivalent_wavevectors": 6, "frequency_cm-1": 18, "speed_km_per_s": 3.7, "lifetime_ps": 60, "percent_of_heat": 1.0}, {"branch": 3, "at": "q = (1/23, 1/23, 0)", "equivalent_wavevectors": 6, "frequency_cm-1": 50, "speed_km_per_s": 5.6, "lifetime_ps": 22, "percent_of_heat": 0.7}, {"branch": 3, "at": "q = (1/23, 1/23, 2/3)", "equivalent_wavevectors": 12, "frequency_cm-1": 52, "speed_km_per_s": 5.2, "lifetime_ps": 15, "percent_of_heat": 0.7}, {"branch": 2, "at": "q = (1/23, 0, 1/3)", "equivalent_wavevectors": 6, "frequency_cm-1": 20, "speed_km_per_s": 3.4, "lifetime_ps": 47, "percent_of_heat": 0.7}], "heat_capacity_weighted_anharmonic_linewidth_percent_of_frequency": 0.93, "cubic_forces_at_classical_thermal_displacements_percent_of_harmonic": 22, "four_phonon_percent_of_heat_carrying_phonons_scattering": 8, "tunnelling_percent_of_conductivity": 0}, "ground_state": {"method": "r²SCAN+rVV10", "program": "dft", "energy_above_hull_meV_per_atom": 0, "magnetic_order": "none"}, "notes_on_the_results": {"notes": ["The conductivity would be 12% higher without four-phonon scattering, and 11% lower in the relaxation-time approximation.", "Our own correction for the longest sound waves, which phono3py's mesh samples poorly, gives 4% of the conductivity.", "By the fitted force constants, the lowest optical mode at Γ is 198 cm⁻¹, moving the atoms mostly perpendicular to c, with 100% of its kinetic energy on Cl (50% on Cl2 and 50% on Cl1); and the lowest mode of the waves that double the cell, at q = (0, 0, 3/2), is 24 cm⁻¹, moving the atoms mostly perpendicular to c, with 57% of its kinetic energy on Zr and 43% on Cl (21% on Cl2 and 21% on Cl1). Under 40 cm⁻¹ the fit can be off by tens of cm⁻¹, and can hide a weak instability. A mode can be low because its atoms are heavy, so these shares needn't show which atom is held most loosely.", "A separate calculation of its harmonic spectrum, by frozen waves, found no imaginary mode at its own wavevectors.", "The remaining notes are on the crystal's structure and ground state.", "Learned potentials relaxed some other structures of this formula and put them higher, and DFT didn't calculate them, so one may still be lower.", "At its size, the gap in r²SCAN+rVV10 is typically 20 to 40% too narrow, by our tests, and can be under half the real one."]}, "run_times": {"this_property": ["Drawing of randomly displaced supercells: 1 s on 4 vCPUs (AMD EPYC).", "r²SCAN+rVV10 single point, 56 runs: from 6 s (24 atoms, 18 k-points) to 15 s (30 atoms, 3×3×3 k-mesh) on 16 vCPUs (AMD EPYC), summing to 8.3 min.", "r²SCAN+rVV10 single point, 76 runs: from 10 s (18 atoms, 18 k-points) to 21 s (30 atoms, 2×2×2 k-mesh) on 4 vCPUs (AMD EPYC), summing to 19 min.", "r²SCAN DFPT permittivity and Born charges with their ground state (3 atoms, 256 k-points, further k-points of its own for the field's response): 24 s on 4 vCPUs (AMD EPYC).", "phono3py and FourPhonon, phonon Boltzmann transport with three-phonon scattering and randomly sampled four-phonon processes, after a fit of force constants to given forces (3 atoms, 4,761 three-phonon q-points): 3.3 min on 16 vCPUs (AMD EPYC).", "Together these used 4.4 vCPU-hours."]}}